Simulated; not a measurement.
{"formula": "La2ZnBi4", "space_group": "P-4m2", "property": "orbital make-up of the electronic states", "method": {"name": "r²SCAN+rVV10, with Löwdin's projections of the states", "program": "our DFT code", "known_error": "In our tests on 61 crystals, our DFT code and VASP agreed within 0.05 eV on a centre and 1 point on a share nine times in ten, but another choice of orbitals often changes a share by 10 to 60% of itself, and typically moves a centre by 0.1 eV, or by 0.3 for an early metal's d and 0.7 for a metal's p."}, "notes": ["Our DFT code projects the states on free atoms' orbitals, made orthogonal by Löwdin's method, and our own script averages over energy, so counts and shares are approximate.", "A shell's centre is the mean energy of the middle 80% of its filled states, over all its element's atoms, and its marks are the means around their 10% and 90% points. Its count includes its share of the bonds, so a formally empty shell has one too.", "In our tests against measurement (in arXiv:1505.05245 and arXiv:2007.11150), r²SCAN put the d states of Zn and Cd 1.6 to 3.2 eV too high.", "Energies are from the Fermi level, and states are counted down to −12 eV, or −17 for La 5d, Zn 3d, Bi 6s and Bi 6p. A shell may have gaps between its marks, so its centre is a mean and needn't be a level. Weight in a distant band can pull a mark far out, and the centre too.", "Densities of states are of both spins, and are converged to about 5%, except beside narrow peaks and in dips. Those at the Fermi level are averaged over about 0.1 eV, so beside a steep edge they take in its tail.", "The rest of the states lies in shells that aren't named, such as most elements' outer s, or in no orbital, as between the atoms. Most metals' empty p shells aren't projected on, so their neighbours' counts and shares take in part of that weight.", "The d shell of La is wide enough to take in part of the neighbours' states, so its weight in the filled states and at the Fermi level can be too high.", "The f shell of La is empty in the free atom, so its count is mixed in from other states, and its weight in the filled states and at the Fermi level depends much on the projection.", "These states are calculated without spin–orbit coupling, which would split Bi 6p."], "structure": {"cell": {"a": 4.578, "c": 10.152}, "sites": [["La", "2g", 0, 0.5, 0.2398], ["Zn", "1a", 0, 0, 0], ["Bi", "1c", 0.5, 0.5, 0.5], ["Bi", "1d", 0, 0, 0.5], ["Bi", "2g", 0, 0.5, 0.8482]], "relaxed_in": "r²SCAN+rVV10", "starting_structure": "a calculated one from the Materials Project"}, "values": {"filled_shells": {"La 5d": {"electrons_per_atom": 2.2, "centre_eV": null, "lower_mark_eV": null, "upper_mark_eV": -0.8}, "La 4f": {"electrons_per_atom": 0.2, "centre_eV": -1.26, "lower_mark_eV": -4.4, "upper_mark_eV": -0.2}, "Zn 3d": {"electrons_per_atom": 9.9, "centre_eV": -7.73, "lower_mark_eV": -7.8, "upper_mark_eV": -7.6}, "Bi 6s": {"electrons_per_atom": 1.7, "centre_eV": -10.76, "lower_mark_eV": -11.8, "upper_mark_eV": -7.6}, "Bi 6p": {"electrons_per_atom": 3.5, "centre_eV": -2.27, "lower_mark_eV": -4.7, "upper_mark_eV": -0.8}}, "states_at_the_fermi_level_per_eV_per_atom": 0.32, "mean_states_per_eV_per_atom_in_ranges_from_the_fermi_level": {"−1.5 to 0 eV": 0.62, "−0.3 to 0 eV": 0.29, "0 to 0.3 eV": 0.3, "0 to 1.5 eV": 0.38}, "shares_at_the_fermi_level_percent": {"Bi 6p": 66, "La 5d": 17, "La 4f": 8, "Bi 6s": 4, "the rest": 5}, "states_at_the_fermi_level_per_eV_per_atom_of_its_element": {"La 5d": 0.19, "La 4f": 0.092, "Zn 3d": 0.007, "Bi 6s": 0.021, "Bi 6p": 0.38}}, "ground_state": {"method": "r²SCAN+rVV10", "program": "our DFT code", "energy_above_hull_meV_per_atom": 0, "magnetic_order": "none"}, "notes_on_the_results": {"notes": ["Part of La 5d lies far down, among the s bands, which pull its lower mark down to −8.5 eV, and can pull its centre too, which comes out at −2.33 eV, so neither is given as a value.", "Within 1.5 eV of the Fermi level the density of states, per eV and atom and averaged over about 0.1 eV, is highest (1.05) at −1.15 eV. Within 1.5 eV of the Fermi level it is lowest (0.18) at +0.85 eV."]}, "run_times": {"this_property": ["Our DFT code, r²SCAN+rVV10 single point with density of states (7 atoms, 256 k-points, 1,372-point k-mesh for the density of states): 35 s on 16 vCPUs (AMD EPYC)."]}}